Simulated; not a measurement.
{"formula": "Ce2Mn3Cu9As7", "space_group": "P-6", "property": "relaxed structure and formation energy", "method": {"name": "r²SCAN", "program": "dft", "known_error": "On magnetic metals in our tests, it missed measured formation enthalpies by 0.08 eV per atom and volumes by 2% on average. Its competing phases and elements may have used any of our builds. Put on one zero, their energies agreed within 0.13 meV per atom in nine of ten, but about one magnetic run in fifty ended in another state."}, "notes": ["A learned potential took the relaxation's first steps, and DFT finished it. No distortion of lower symmetry was looked for, except any that an order of spins or orbitals brings, so the crystal may be unstable against one.", "The hull is built from a list of measured and predicted phases of these elements, in the same method. Most of those were relaxed by a learned potential and then loosely by DFT, which in a few left the potential's cell as it was.", "In our tests the cohesive energies of 22 transition metals missed by 0.4 eV per atom on average, and a compound carries its elements' errors in proportion.", "A label such as Ce1 counts that element's sites, in the structure's order.", "Our list of phases has no other structure of this formula, so none was compared.", "r²SCAN leaves the 4f electron of trivalent Ce at the Fermi level, which can make an insulator a metal. A partly filled 4f shell has several states in r²SCAN, and a calculation can end in one that is up to 0.1 eV per atom above the lowest.", "r²SCAN can give a metal moments that are too large, or that the real one lacks, and can choose the wrong order.", "The moment on Ce is the spin alone, without the orbital moment, which opposes the spin and is usually larger."], "caution": "Some of these results are doubtful; see the notes after them.", "structure": {"cell": {"a": 9.903, "c": 3.993}, "sites": [["Ce", "1a", 0, 0, 0], ["Ce", "1d", "1/3", "2/3", 0.5], ["Mn", "3j", 0.4429, 0.2085, 0], ["Cu", "3j", 0.0845, 0.7018, 0], ["Cu", "3k", 0.0321, 0.2811, 0.5], ["Cu", "3k", 0.5063, 0.4542, 0.5], ["As", "1f", "2/3", "1/3", 0.5], ["As", "3j", 0.0833, 0.4488, 0], ["As", "3k", 0.2471, 0.2157, 0.5]], "relaxed_in": "r²SCAN", "before_relaxation": {"source": "a measured one from the Crystallography Open Database", "space_group": "P-6", "cell": {"a": 9.923, "c": 3.991}, "sites": [["Ce", "1a", 0, 0, 0], ["Ce", "1d", "1/3", "2/3", 0.5], ["Mn", "3j", 0.4464, 0.2119, 0], ["Cu", "3j", 0.0904, 0.7125, 0], ["Cu", "3k", 0.0405, 0.2842, 0.5], ["Cu", "3k", 0.5047, 0.455, 0.5], ["As", "1f", "2/3", "1/3", 0.5], ["As", "3j", 0.0811, 0.4534, 0], ["As", "3k", 0.2484, 0.2122, 0.5]]}}, "values": {"formation_energy_eV_per_atom": -0.465, "energy_above_hull_meV_per_atom": 26, "cohesive_energy_eV_per_atom": 3.93, "band_gap_eV": 0.0, "states_at_fermi_level_per_eV_per_atom": 0.06, "unenhanced_sommerfeld_coefficient_mJ_per_K2_per_mol_of_atoms": 0.14, "density_g_per_cm3": 7.55, "volume_Å3_per_atom": 16.15, "magnetic_order": "antiferromagnetic", "kind_of_order_is_decided_in_this_method": true, "net_moment_μB_per_formula_unit": 0.0, "dimensions_of_bonding": 3, "is_polar": false, "nearest_neighbours_Å": {"Cu–As": 2.42, "Mn–As": 2.59, "Ce–As": 3.05}, "neighbours": {"Ce1": "6 As at 3.05 Å and 9 Cu (6 at 3.31 and 3 at 3.45 Å) [CeAs₆ trigonal prism; 3 more As at 4.09 Å]", "Ce2": "6 As at 3.07 Å and 12 Cu (3 at 3.31, 6 at 3.32 and 3 at 3.48 Å) [CeAs₆ trigonal prism; 3 more As at 4.11 Å]", "Mn": "5 As (1 at 2.59, 2 at 2.77 and 2 at 2.81 Å), 7 Cu (1 at 2.74, 4 at 2.96 and 2 at 3.00 Å) and 2 Mn at 3.33 Å", "Cu1": "4 As (2 at 2.48, 1 at 2.50 and 1 at 2.52 Å), 4 Cu (2 at 2.70 and 2 at 3.05 Å), 1 Mn at 2.74 Å and 3 Ce (2 at 3.32 and 1 at 3.45 Å) [CuAs₄ tetrahedron, angles 105 to 116°]", "Cu2": "4 As (1 at 2.46, 2 at 2.48 and 1 at 2.52 Å), 3 Cu (1 at 2.62 and 2 at 3.05 Å), 2 Mn at 2.96 Å and 3 Ce (2 at 3.31 and 1 at 3.48 Å) [CuAs₄ tetrahedron, angles 105 to 116°]", "Cu3": "4 As (1 at 2.42, 1 at 2.47 and 2 at 2.56 Å), 3 Cu (1 at 2.62 and 2 at 2.70 Å), 4 Mn (2 at 2.96 and 2 at 3.00 Å) and 1 Ce at 3.31 Å [CuAs₄ tetrahedron, angles 99 to 115°]", "As1": "3 Cu at 2.42 Å and 6 Mn at 2.77 Å", "As2": "6 Cu at 2.48 to 2.56 Å, 1 Mn at 2.59 Å and 2 Ce at 3.07 Å", "As3": "5 Cu at 2.46 to 2.52 Å, 2 Mn at 2.81 Å and 2 Ce at 3.05 Å"}, "shortest_distances_of_other_pairs_Å": {"Ce–Mn": 3.8, "Ce–Ce": 3.99}, "lowest_mixture_of_other_formulas": [{"formula": "CeCuAs2", "space_group": "P4/nmm", "share_of_atoms": 0.381, "formation_energy_eV_per_atom": -0.955, "structure_is_by_analogy": true}, {"formula": "Cu", "share_of_atoms": 0.333}, {"formula": "MnAs", "space_group": "P6_3/mmc", "share_of_atoms": 0.286, "formation_energy_eV_per_atom": -0.446, "structure_is_from": "the Materials Project"}], "energy_above_that_mixture_meV_per_atom": 26}, "measured": ["Measured at 173 K: a = 9.923 Å and c = 3.991 Å (Stoyko et al., Inorganic Chemistry, 2013; COD 4333624). The relaxed volume is 0.3% smaller. In the measured cell, the relaxed fractional coordinates put every atom within 0.10 Å of its measured place.", "Measured: volume 16.21 Å³/atom (173 K, diffraction)."], "notes_on_the_results": {"notes": ["The states at the Fermi level are averaged over about 0.1 eV. Its bands overlap so little that this average may be what gives it most of them, so they and the Sommerfeld coefficient are only rough.", "Through its 6 As, Ce1 shares faces with 2 Ce, edges with 3 Mn and 9 Cu, and corners with 6 Mn and 12 Cu. Through its 6 As, Ce2 shares faces with 2 Ce, edges with 12 Cu, and corners with 6 Mn and 12 Cu. Through its 5 As, Mn shares edges with 1 Ce, 4 Mn and 7 Cu, and corners with 4 Ce, 4 Mn (Mn–As–Mn 139°) and 8 Cu. Through its 4 As, Cu1 shares edges with 3 Ce, 1 Mn and 4 Cu, and corners with 2 Ce, 4 Mn and 10 Cu (Cu–As–Cu 107 to 133°). Through its 4 As, Cu2 shares edges with 3 Ce, 2 Mn and 3 Cu, and corners with 2 Ce, 2 Mn and 12 Cu (Cu–As–Cu 107 to 142°). Through its 4 As, Cu3 shares edges with 1 Ce, 4 Mn and 3 Cu, and corners with 4 Ce, 2 Mn and 10 Cu (Cu–As–Cu 102 to 142°).", "The formation energy is relative to fcc Ce, antiferromagnetic δ-Mn (lower in r²SCAN than its usual form), fcc Cu and black As (not its usual form).", "The relaxed crystal is itself among the listed phases, one from the Materials Project, and the Materials Project or the COD lists a sample in its space group.", "It has no gap, as the valence and conduction bands overlap, by at least 0.14 eV.", "Its bands, in r²SCAN, touch or overlap only slightly, and that functional can close a real gap."]}, "run_times": {"relaxation_and_ground_state": ["r²SCAN single point, with its SCF unconverged (21 atoms, 54 k-points, spin-polarised): 16 min on 4 vCPUs (Intel Xeon 6975P-C).", "r²SCAN single point, with its SCF unconverged, 2 runs (42 atoms, spin-polarised): 14 min (80 k-points, light settings) and 3.3 h (324 k-points) on 16 vCPUs (AMD EPYC).", "r²SCAN single point, with its SCF unconverged (42 atoms, 324 k-points, spin-polarised): 67 min on 32 vCPUs (AMD EPYC).", "r²SCAN single point, 5 runs (spin-polarised): from 4.4 min (21 atoms, 54 k-points) to 12 min (42 atoms, 80 k-points, light settings) on 16 vCPUs, summing to 41 min.", "r²SCAN single point, 10 runs (spin-polarised): from 6.0 min (21 atoms, 160 k-points, light settings) to 56 min (42 atoms, 80 k-points, light settings) on 4 vCPUs, summing to 3.4 h.", "r²SCAN single point, 4 runs (42 atoms, spin-polarised): from 12 min (80 k-points, light settings) to 49 min (324 k-points) on one H100 GPU, summing to 92 min.", "r²SCAN single point, 5 runs (42 atoms, spin-polarised): from 9.1 min (80 k-points, light settings) to 3.9 h (324 k-points) on 32 vCPUs, summing to 7.5 h.", "r²SCAN relaxation, 2 runs (spin-polarised, 6 steps): 2.6 min (21 atoms, 160 k-points) and 22 min (42 atoms, 72 k-points) on one H100 GPU.", "r²SCAN relaxation, 2 runs (spin-polarised, 6 steps): 58 min (21 atoms, 325 k-points) and 1.8 h (42 atoms, 80 k-points) on 16 vCPUs (AMD EPYC).", "r²SCAN relaxation (42 atoms, 135 k-points, spin-polarised, 6 steps): 4.8 h on 32 vCPUs (Intel Xeon).", "r²SCAN relaxation, with its SCF unconverged, 2 runs (spin-polarised): 8.4 min (21 atoms, 325 k-points) and 55 min (42 atoms, 72 k-points) on 16 vCPUs.", "r²SCAN relaxation, with its SCF unconverged (42 atoms, 80 k-points, spin-polarised): 80 s on one H100 GPU.", "r²SCAN single point, out of memory (42 atoms, 324 k-points, spin-polarised): 2 s on 32 vCPUs (Intel Xeon).", "r²SCAN single point with band energies, 2 runs (42 atoms, 324 k-points, spin-polarised): 18 s (bands at 10 k-points) and 21 s (bands at 72 k-points) on one H100 GPU.", "r²SCAN single point with band energies (42 atoms, 324 k-points, bands at 7 k-points, spin-polarised): 7.8 min on 16 vCPUs (AMD EPYC).", "Together these used 574 vCPU-hours and 2.0 h of an H100."]}}